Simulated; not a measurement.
{"material": "amorphous Hf₇₁Al₂₉ oxynitride with 49% N", "family": "amorphous high-κ oxides", "design": {"base": "Hf", "second": "Al", "second_percent": 29, "third": null, "third_percent": 0, "fourth": null, "fourth_percent": 0, "nitrogen": 49}, "nominal_atomic_percent": {"Al": 11.65, "Hf": 28.51, "N": 29.32, "O": 30.52}, "method": "One cell of this glass, which learned potentials quenched from the melt and DFT then relaxed. One cell's values scatter about the glass's. Springs kept the hot anions from pairing. So fast a quench leaves more disorder than a real glass has, and the composition may really crystallise or unmix. VASP then calculated the cells in r²SCAN+rVV10 at one k-point, without spin. A cell counts as relaxed if no force is over 0.15 eV/Å. A learned potential proposes how the ions follow a strain or a field, and directions in which it slides are pinned. That can leave one cell's modulus a fifth too high. The moduli are Voigt's averages, an upper bound. Neighbours are counted within 1.32 times the cation's usual distance to its three nearest anions, and their means are over the cations. The mean bond length averages each kind of bond's median. The formation energy is from the elements' crystals and molecules, whose runs had their own cutoff and k-meshes, with no correction. The electrons' responses are plain r²SCAN's. The spectrum is of independent electrons on a finer mesh, with the empty bands raised by HSE06's shift. Tauc's line is fitted where α is 30,000 to 200,000 per cm, and no gap is given where it ends well below the cells' lowest transitions. The index is at 633 nm, from ε∞ in a finite field, with that spectrum's dispersion.", "check_against_measurements": {"summary": "Against measurements on dense films and bulk glasses of oxides and oxynitrides, this method's mean error, and its root-mean-square error in a change, were: density 1% low and 5% (45 cases); Young's modulus 18% low and 21% (29 cases); index 1% high and 3% (34 cases); dielectric constant κ 3% low and 37% (76 cases); Tauc gap 13% low and 23% (31 cases, and 1 with no value). Over amorphous materials of all sorts, they were 1% high and 2% for 50 bond lengths, and 1% high and 13% for 53 coordination numbers. No formation energy or thermal conductivity was compared.", "properties": {"density": {"bar": "met", "least_change_taken_as_resolved": "12%"}, "Young's modulus": {"bar": "missed, with an error in a change of 21% (23% among films), against a bar of 11% and 64% for predicting no change", "least_change_taken_as_resolved": "26%"}, "refractive index": {"bar": "missed, with an error in a change of 4.1% among films, against a bar of 3.5% and 19% for predicting no change", "least_change_taken_as_resolved": "7%"}, "dielectric constant κ": {"bar": "missed, with an error in a change of 37% (45% among films), against a bar of 15% and 90% for predicting no change", "least_change_taken_as_resolved": "57%"}, "Tauc gap": {"bar": "missed, with an error in a change of 23%, against a bar of 9% and 39% for predicting no change", "least_change_taken_as_resolved": "26%"}, "mean bond length": {"bar": "missed, with an error in a change of 2.7% among films, against a bar of 2% and 22% for predicting no change", "least_change_taken_as_resolved": "4%"}, "mean coordination number": {"bar": "missed, with an error in a change of 13% (15% among films), against a bar of 10% and 69% for predicting no change", "least_change_taken_as_resolved": "17%"}}}, "atoms_in_the_cell": {"Al": 12, "Hf": 29, "N": 30, "O": 31}, "density_g_per_cm3": 8.455, "youngs_modulus_gpa": 171.73, "mean_coordination": 5.488, "mean_bond_length_angstrom": 2.076, "formation_energy_ev_per_atom": -2.585, "static_dielectric_constant": 20.502, "refractive_index": 2.319, "tauc_gap_ev": 3.526, "bulk_modulus_gpa": 153.795, "shear_modulus_gpa": 65.351, "electronic_dielectric_constant": 5.096, "hse06_gap_between_levels_at_gamma_ev": 3.574, "failures": [], "structure_from_the_learned_potential": {"cubic_cell_side_angstrom": 10.816, "positions_angstrom": {"Al": [[7.767, 5.064, 5.868], [4.615, 2.486, 2.616], [1.078, 4.45, 1.176], [4.401, 6.388, 8.043], [4.408, 8.205, 2.462], [4.186, 5.344, 2.024], [2.147, 0.145, 6.51], [7.424, 5.132, 8.985], [8.464, 4.544, 0.978], [5.94, 3.078, 7.252], [5.172, 10.629, 0.779], [1.754, 2.626, 3.45]], "Hf": [[9.513, 7.892, 5.143], [2.236, 6.866, 0.184], [2.452, 10.184, 3.272], [1.627, 6.151, 6.51], [7.641, 2.24, 2.558], [6.673, 9.957, 3.326], [2.53, 1.523, 0.06], [6.937, 7.63, 7.583], [9.793, 4.773, 3.713], [2.553, 9.2, 8.784], [5.312, 7.904, 10.328], [2.656, 3.15, 7.987], [10.603, 2.848, 6.204], [7.972, 10.584, 6.038], [6.891, 6.26, 3.0], [4.133, 4.527, 5.223], [5.573, 2.66, 10.583], [9.885, 6.68, 0.228], [0.775, 9.543, 0.7], [0.292, 0.974, 8.622], [10.173, 8.856, 8.232], [5.012, 1.11, 5.352], [5.138, 0.084, 8.73], [10.666, 4.168, 9.097], [10.119, 0.168, 3.579], [8.196, 10.142, 0.014], [7.934, 1.704, 8.695], [4.227, 8.759, 5.868], [1.597, 7.127, 3.163]], "N": [[8.568, 8.801, 6.828], [6.022, 1.655, 3.69], [8.198, 6.385, 4.599], [8.919, 5.019, 10.013], [4.428, 1.454, 1.136], [3.501, 2.928, 4.001], [4.017, 2.084, 9.286], [6.705, 1.312, 7.032], [0.831, 10.027, 7.448], [3.491, 7.351, 9.384], [1.5, 10.757, 9.953], [3.401, 5.051, 7.274], [9.681, 2.563, 8.08], [0.899, 5.484, 10.379], [0.404, 7.552, 1.47], [5.301, 7.233, 6.546], [3.732, 10.295, 7.346], [0.691, 4.464, 7.27], [8.592, 9.611, 4.173], [10.168, 4.705, 1.724], [4.168, 9.89, 10.19], [6.654, 3.479, 8.855], [1.276, 2.718, 9.613], [6.613, 0.82, 10.154], [5.989, 10.076, 5.296], [1.513, 1.792, 6.899], [6.084, 6.416, 9.115], [9.224, 10.799, 9.046], [4.745, 6.888, 1.222], [2.375, 5.602, 1.944]], "O": [[6.347, 9.198, 8.698], [9.486, 1.948, 3.019], [2.616, 8.547, 1.719], [10.718, 7.377, 6.804], [4.334, 2.674, 6.578], [8.034, 6.367, 1.348], [5.088, 5.427, 3.611], [2.538, 5.795, 4.783], [9.628, 0.884, 5.515], [1.18, 0.976, 3.898], [8.955, 3.856, 5.426], [6.184, 4.281, 5.949], [1.745, 2.859, 1.642], [0.852, 8.21, 9.732], [8.028, 5.815, 7.42], [0.724, 9.212, 3.792], [3.252, 0.013, 5.014], [4.996, 3.894, 1.457], [9.856, 10.3, 1.338], [9.014, 8.302, 10.075], [4.638, 10.004, 2.47], [0.541, 3.6, 4.325], [6.04, 8.05, 3.319], [7.797, 4.308, 2.894], [2.618, 7.918, 6.879], [1.852, 0.198, 1.605], [0.038, 6.466, 4.3], [7.549, 3.024, 0.7], [7.502, 0.327, 1.851], [6.456, 9.219, 0.732], [3.351, 8.256, 3.999]]}}, "structure_relaxed_by_dft": {"cubic_cell_side_angstrom": 10.801, "positions_angstrom": {"Al": [[7.767, 5.056, 5.853], [4.616, 2.468, 2.622], [1.065, 4.437, 1.166], [4.393, 6.377, 8.006], [4.412, 8.209, 2.444], [4.182, 5.336, 2.023], [2.131, 0.135, 6.486], [7.412, 5.128, 8.976], [8.446, 4.526, 0.99], [5.924, 3.072, 7.245], [5.184, 10.626, 0.753], [1.761, 2.628, 3.451]], "Hf": [[9.529, 7.902, 5.126], [2.234, 6.858, 0.169], [2.45, 10.174, 3.248], [1.61, 6.137, 6.481], [7.625, 2.247, 2.567], [6.658, 9.972, 3.332], [2.503, 1.52, 0.071], [6.933, 7.612, 7.548], [9.794, 4.776, 3.72], [2.565, 9.179, 8.756], [5.311, 7.894, 10.304], [2.648, 3.145, 7.978], [10.588, 2.814, 6.166], [7.969, 10.577, 6.068], [6.881, 6.258, 3.003], [4.138, 4.522, 5.218], [5.541, 2.67, 10.574], [9.865, 6.649, 0.253], [0.751, 9.525, 0.698], [0.296, 0.96, 8.611], [10.157, 8.826, 8.238], [4.976, 1.108, 5.361], [5.152, 0.083, 8.689], [10.64, 4.162, 9.064], [10.109, 0.171, 3.558], [8.173, 10.133, 0.03], [7.927, 1.746, 8.725], [4.221, 8.744, 5.833], [1.608, 7.112, 3.164]], "N": [[8.576, 8.787, 6.817], [6.015, 1.622, 3.695], [8.205, 6.391, 4.595], [8.901, 4.996, 10.009], [4.412, 1.444, 1.14], [3.508, 2.91, 4.006], [3.996, 2.078, 9.278], [6.666, 1.296, 7.077], [0.832, 10.002, 7.446], [3.488, 7.329, 9.351], [1.51, 10.729, 9.938], [3.383, 5.046, 7.247], [9.676, 2.555, 8.047], [0.884, 5.474, 10.368], [0.381, 7.535, 1.493], [5.29, 7.21, 6.514], [3.733, 10.297, 7.322], [0.689, 4.447, 7.236], [8.577, 9.619, 4.184], [10.147, 4.705, 1.727], [4.181, 9.849, 10.157], [6.62, 3.482, 8.854], [1.264, 2.713, 9.612], [6.591, 0.82, 10.164], [5.986, 10.071, 5.314], [1.517, 1.785, 6.884], [6.076, 6.411, 9.08], [9.203, 10.795, 9.044], [4.725, 6.885, 1.215], [2.371, 5.589, 1.931]], "O": [[6.38, 9.19, 8.679], [9.47, 1.968, 3.046], [2.583, 8.544, 1.688], [10.71, 7.372, 6.822], [4.322, 2.686, 6.572], [7.998, 6.363, 1.337], [5.087, 5.418, 3.601], [2.558, 5.781, 4.763], [9.619, 0.887, 5.52], [1.187, 0.981, 3.902], [8.94, 3.84, 5.399], [6.181, 4.274, 5.942], [1.739, 2.858, 1.648], [0.892, 8.194, 9.741], [8.033, 5.8, 7.408], [0.714, 9.2, 3.785], [3.248, 10.786, 4.999], [4.992, 3.886, 1.455], [9.832, 10.301, 1.36], [9.04, 8.307, 10.085], [4.623, 9.999, 2.454], [0.558, 3.612, 4.316], [6.038, 8.056, 3.317], [7.787, 4.317, 2.888], [2.627, 7.912, 6.848], [1.793, 0.205, 1.607], [0.079, 6.449, 4.347], [7.536, 3.011, 0.692], [7.496, 0.343, 1.848], [6.453, 9.201, 0.74], [3.345, 8.236, 3.963]]}}, "run_times": ["melt and quench on the learned potential PET-MAD-S 1.6 (with VASP's single points, to correct its pressure), 6 runs (100 to 102 atoms): 6,987 to 9,511 s each on 4 vCPUs (AMD EPYC, Intel Xeon).", "r²SCAN+rVV10 relaxation in VASP, 6 runs (100 to 102 atoms): 401 to 915 s each on 16 vCPUs (AMD EPYC, Intel Xeon).", "r²SCAN response to a field in VASP, 4 runs (100 to 102 atoms): 836 to 1,969 s each on 16 vCPUs (AMD EPYC, Intel Xeon).", "r²SCAN+rVV10 force constants in VASP, 4 runs (100 to 102 atoms): 501 to 774 s each on 16 vCPUs (AMD EPYC, Intel Xeon).", "r²SCAN+rVV10 elastic constants in VASP, 6 runs (100 to 102 atoms): 813 to 1,361 s each on 16 vCPUs (AMD EPYC).", "HSE06 levels in VASP, 4 runs (100 to 102 atoms): 156 to 279 s each on 16 vCPUs (AMD EPYC).", "r²SCAN optical spectrum in VASP, 4 runs (100 to 102 atoms): 504 to 549 s each on 16 vCPUs (AMD EPYC)."]}